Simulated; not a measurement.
{"formula": "La2RhAuGa", "space_group": "P2_1/m", "property": "electric field gradients and quadrupole couplings", "method": {"name": "r²SCAN", "program": "dft", "known_error": "These runs use's own PAW data, which differ from the ground state's."}, "notes": ["The gradients are for atoms at rest. Vzz is the tensor's principal value of largest size. A coupling is the size of eQVzz/h, for the isotope's tabulated quadrupole moment Q (Stone, IAEA, INDC(NDS)-0833, 2021). A site's number counts its element's sites in the structure's order.", "Spin–orbit coupling is left out, which can move the gradients at and beside Au. In our tests it moved some heavy elements' by next to nothing, and Bi's in Bi₂Se₃ by over half."], "caution": "Some of these results are doubtful; see the notes after them.", "structure": {"cell": {"a": 7.542, "b": 4.351, "c": 7.764, "beta": 109.08}, "sites": [["La", "2e", 0.1336, 0.25, 0.3595], ["La", "2e", 0.2805, 0.25, 0.9517], ["Rh", "2e", 0.8725, 0.25, 0.8958], ["Au", "2e", 0.6697, 0.25, 0.338], ["Ga", "2e", 0.5483, 0.25, 0.669]], "relaxed_in": "r²SCAN", "starting_structure": "a calculated one from the Alexandria database"}, "values": {"sites": {"La1": {"Vzz_1e21_V_per_m2": 6.54, "asymmetry": 0.14, "isotope": "139La", "quadrupole_coupling_size_MHz": 32.6, "highest_NQR_line_MHz": 6.97}, "La2": {"Vzz_1e21_V_per_m2": 10.3, "asymmetry": 0.66, "isotope": "139La", "quadrupole_coupling_size_MHz": 51.4, "highest_NQR_line_MHz": 10.5}, "Rh": {"Vzz_1e21_V_per_m2": -14.8, "asymmetry": 0.55}, "Au": {"Vzz_1e21_V_per_m2": 17.1, "asymmetry": 0.19, "Vzz_axis": "at 87° to its shortest bond (to Ga)", "isotope": "197Au", "quadrupole_coupling_size_MHz": 226, "highest_NQR_line_MHz": 114}, "Ga": {"Vzz_1e21_V_per_m2": -8.29, "asymmetry": 0.34, "isotope": "69Ga", "quadrupole_coupling_size_MHz": 34.3, "highest_NQR_line_MHz": 17.5}}}, "ground_state": {"method": "r²SCAN", "program": "dft", "energy_above_hull_meV_per_atom": 80, "magnetic_order": "none"}, "notes_on_the_results": {"notes": ["By Löwdin's projections in the DFT code, Au's d orbitals hold 9.56 electrons, and dxy + dx²−y² − (dxz + dyz)/2 − dz² is −0.02, with z along the axis of Vzz. These counts move charge from anions to cations, so they compare only between sites with like neighbours, and to about 0.03 electron. A positive imbalance makes Vzz more positive, but uneven p orbitals, which aren't counted, often outweigh it.", "The gradient at Au is less sure than the known error says. Those of linear gold(I) were 11 to 38% too small, and those of square-planar gold(III) up to 1.9 mm/s off, most of all where the measured one is near zero.", "At La1, La2, Rh and Ga, a coarser mesh of k-points may change the gradient by up to a quarter, or by 0.04 × 10²¹ V/m² where it is small."]}, "run_times": {"this_property": ["r²SCAN single point with electric field gradients (10 atoms, 1,760 k-points): 1.8 min on 16 vCPUs (Intel Xeon).", "r²SCAN single point with electric field gradients on a coarser k-mesh as a check (10 atoms, 784 k-points): 3.6 min on 4 vCPUs (Intel Xeon).", "r²SCAN single point (10 atoms, 384 k-points): 13 s on 16 vCPUs (AMD EPYC).", "Together these used 46 vCPU-minutes."]}}